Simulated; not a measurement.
{"series": "Mo(CH2CHCH2)Cp(CO)2* → MoCp(CO)2* + CH2CHCH2* (Cp is cyclopentadienyl, C5H5), on the clean faces of conductors", "what_changes": "the face", "about": "These values are gathered from the members' own records, and the series may have further members that aren't given here. A pair of members is compared in the methods that have both. The methods disagree on it if two put it in opposite orders, each by more than any stated margin, and it's otherwise too close to tell if one is within that margin. Signs are counted likewise. A percentage is null where the mean size is within the margin. Agreement between methods doesn't show that they're right.", "quantities": [{"quantity": "the reaction's energy, in eV", "methods_and_checks": ["Plane-wave PAW DFT. rev-vdW-DF2 made the structures and vibrations, from starts that learned potentials proposed, and r²SCAN+rVV10, optB88-vdW and RPBE are single points on those structures. optB88-vdW is close kin to rev-vdW-DF2, so their agreement shows little, and RPBE has no dispersion, so it binds large fragments too weakly. A star marks what is adsorbed. Each fragment is alone in its cell on a clean face, where a film that grows is crowded and rough. Energies are electronic, with no zero-point energy unless they say so. Against 9 binding energies of H, O and small molecules on Ru, Rh and Ir, derived from measurements, the mean absolute error was 0.33 eV (29% of the mean size) in rev-vdW-DF2, 0.49 (43%) in r²SCAN+rVV10, 0.33 (29%) in optB88-vdW and 0.29 (25%) in RPBE. In rev-vdW-DF2, all of them were too strong. RPBE's error is mostly that of NH₃ and two alkanes, which it binds too weakly or not at all. In rev-vdW-DF2, 7 differences between them of over 0.2 eV (0.61 on average) were 25% off, and 100% had the right sign. So rev-vdW-DF2 missed our pass mark (0.2 eV and 25%, with differences under 50% off and 85% right in sign). Trends between faces are barely tested. No measured case had a halogen, a precursor or a large ligand, or was on Mo or a compound. In all 26 whole reactions that were checked against tabulated enthalpies (of metal halides, carbonyls and RuO₄), all four methods put the way from the gaseous precursor to the film too far uphill, by a mean 1.6 to 1.9 eV a molecule (47% to 57% of the mean size). Their spread doesn't show this error, and how it's shared among the steps is unknown."], "members": [{"member": "Mo(110)", "rev-vdW-DF2": -1.34, "r²SCAN+rVV10": -1.46, "optB88-vdW": -1.33, "RPBE": -1.49}, {"member": "Mo(111)", "rev-vdW-DF2": -0.53, "r²SCAN+rVV10": -0.6, "optB88-vdW": -0.45, "RPBE": -0.34}, {"member": "Mo(321)", "note": "Mo(CH2CHCH2)Cp(CO)2* has a ring that lies on the slab, and holds its Mo by only one carbon, so it's well on the way to splitting.", "rev-vdW-DF2": -1.09, "r²SCAN+rVV10": -1.23, "optB88-vdW": -1.26, "RPBE": -1.69}], "agreement": {"margin": 0.05, "all methods but RPBE": {"on_each_member's_sign": {"agree": 3, "disagree": 0}, "on_each_pair's_order": {"agree": 3, "disagree": 0}}, "all methods": {"on_each_member's_sign": {"agree": 3, "disagree": 0}, "on_each_pair's_order": {"agree": 2, "disagree": 1}}, "r²SCAN+rVV10 against rev-vdW-DF2": {"on_each_member's_sign": {"agree": 3, "disagree": 0}, "on_each_pair's_order": {"agree": 3, "disagree": 0}, "mean_difference": -0.11, "mean_absolute_difference_as_percent_of_the_mean_size": 11.1, "mean_absolute_difference_in_changes_between_members_as_percent_of_their_mean_size": 8.6}, "optB88-vdW against rev-vdW-DF2": {"on_each_member's_sign": {"agree": 3, "disagree": 0}, "on_each_pair's_order": {"agree": 3, "disagree": 0}, "mean_difference": -0.0267, "mean_absolute_difference_as_percent_of_the_mean_size": 8.8, "mean_absolute_difference_in_changes_between_members_as_percent_of_their_mean_size": 30.9}, "RPBE against rev-vdW-DF2": {"on_each_member's_sign": {"agree": 3, "disagree": 0}, "on_each_pair's_order": {"agree": 2, "disagree": 1}, "mean_difference": -0.187, "mean_absolute_difference_as_percent_of_the_mean_size": 31.8, "mean_absolute_difference_in_changes_between_members_as_percent_of_their_mean_size": 97.5}}}, {"quantity": "the barrier, as the rise from the reactants to the highest of them, the top and the products, in eV", "methods_and_checks": ["Plane-wave PAW DFT. rev-vdW-DF2 made the structures and vibrations, from starts that learned potentials proposed, and r²SCAN+rVV10, optB88-vdW and RPBE are single points on those structures. optB88-vdW is close kin to rev-vdW-DF2, so their agreement shows little, and RPBE has no dispersion, so it binds large fragments too weakly. A star marks what is adsorbed. Each fragment is alone in its cell on a clean face, where a film that grows is crowded and rough. Energies are electronic, with no zero-point energy unless they say so. Against 15 barriers of small molecules on Ru, Rh, Ir and NiAl, derived from measurements (three are those of functionals that match molecular beams, one of them RPBE), the mean absolute error was 0.41 eV (46% of the mean size) in rev-vdW-DF2, 0.50 (55%) in r²SCAN+rVV10, 0.35 (39%) in optB88-vdW and 0.16 (18%) in RPBE. On average rev-vdW-DF2 put the 7 from the gas 0.56 eV (77%) too low, the 5 splittings on the surface 0.29 eV (31%) too low and the 3 recombinations 0.28 eV (22%) too high. In rev-vdW-DF2, 29 differences between them of over 0.2 eV (0.87 on average) were 58% off, and 86% had the right sign. So rev-vdW-DF2 missed our pass mark (0.2 eV and 25%, with differences under 50% off and 85% right in sign). RPBE met it. Trends between faces are barely tested. No measured case had a halogen, a precursor or a large ligand, or was on Mo or a silicide. In all 26 whole reactions that were checked against tabulated enthalpies (of metal halides, carbonyls and RuO₄), all four methods put the way from the gaseous precursor to the film too far uphill, by a mean 1.6 to 1.9 eV a molecule (47% to 57% of the mean size). Their spread doesn't show this error, and how it's shared among the steps is unknown."], "members": [{"member": "Mo(110)", "note": "On the lowest proposed path DFT couldn't converge this step's saddle, so the barrier is only an estimate, which may be too high or too low. On PET-MAD the molecule broke as it landed in 19 of 112 tries, so it probably also has a faster way to split than this one.", "rev-vdW-DF2": 0.14, "r²SCAN+rVV10": 0.15, "optB88-vdW": 0.1, "RPBE": 0.12}, {"member": "Mo(111)", "rev-vdW-DF2": 1.39, "r²SCAN+rVV10": 1.54, "optB88-vdW": 1.3, "RPBE": 1.25}, {"member": "Mo(321)", "note": "The reactants are still whole on both sides of this saddle, so it only changes how they're bound. Mo(CH2CHCH2)Cp(CO)2* has a ring that lies on the slab, and holds its Mo by only one carbon, so it's well on the way to splitting.", "rev-vdW-DF2": 0.64, "r²SCAN+rVV10": 0.64, "optB88-vdW": 0.6, "RPBE": 0.71}], "agreement": {"margin": 0.05, "all methods but RPBE": {"on_each_member's_sign": {"agree": 3, "disagree": 0}, "on_each_pair's_order": {"agree": 3, "disagree": 0}}, "all methods": {"on_each_member's_sign": {"agree": 3, "disagree": 0}, "on_each_pair's_order": {"agree": 3, "disagree": 0}}, "r²SCAN+rVV10 against rev-vdW-DF2": {"on_each_member's_sign": {"agree": 3, "disagree": 0}, "on_each_pair's_order": {"agree": 3, "disagree": 0}, "mean_difference": 0.0533, "mean_absolute_difference_as_percent_of_the_mean_size": 7.4, "mean_absolute_difference_in_changes_between_members_as_percent_of_their_mean_size": 12.0}, "optB88-vdW against rev-vdW-DF2": {"on_each_member's_sign": {"agree": 3, "disagree": 0}, "on_each_pair's_order": {"agree": 3, "disagree": 0}, "mean_difference": -0.0567, "mean_absolute_difference_as_percent_of_the_mean_size": 7.8, "mean_absolute_difference_in_changes_between_members_as_percent_of_their_mean_size": 4.0}, "RPBE against rev-vdW-DF2": {"on_each_member's_sign": {"agree": 3, "disagree": 0}, "on_each_pair's_order": {"agree": 3, "disagree": 0}, "mean_difference": -0.03, "mean_absolute_difference_as_percent_of_the_mean_size": 10.6, "mean_absolute_difference_in_changes_between_members_as_percent_of_their_mean_size": 16.8}}}]}